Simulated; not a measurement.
{"formula": "Pd8Al", "space_group": "I4/mmm", "property": "plasma frequency and Fermi velocity", "method": {"name": "r²SCAN", "program": "The DFT code and BoltzTraP2 26.3.1", "known_error": "In our tests on 28 metals, its plasma frequencies missed the measured ones by 13% in the median and were mostly too high, most of all in the magnets Fe and FeSn, at 1.7 and 2.6 times the measured."}, "notes": ["BoltzTraP2 interpolated the bands from 2418 irreducible k-points. The sums over the Fermi surface are at 300 K, without spin–orbit coupling. The plasma frequency is Drude's, unscreened. All electrons are taken to have one mean free path λ, which isn't calculated. Correlations that make electrons heavier are left out."], "values": {"plasma_frequency_eV": 5.67, "rms_fermi_velocity_1e5_m_per_s": 3.85, "resistivity_times_mean_free_path_1e-16_ohm_m2": 7.52, "lowest_plasma_frequency_eV": 5.45, "highest_plasma_frequency_eV": 6.09, "resistivity_times_mean_free_path_along_best_axis_1e-16_ohm_m2": 6.79, "resistivity_times_mean_free_path_along_worst_axis_1e-16_ohm_m2": 7.94}, "structure": {"cell": {"a": 8.271, "c": 3.871}, "sites": [["Pd", "8h", 0.3367, 0.3367, 0], ["Pd", "8i", 0.3298, 0, 0], ["Al", "2a", 0, 0, 0]], "relaxed_in": "r²SCAN", "starting_structure": "a calculated one from the Alexandria database"}, "ground_state": {"method": "r²SCAN", "program": "dft", "energy_above_hull_meV_per_atom": 7, "magnetic_order": "none"}, "notes_on_the_results": {"notes": ["The plasma frequency is 5.45 eV in the ab plane and 6.09 along c, with a root mean square of 5.67. On their own k-mesh, these sums have 1.22 states per eV and atom at the Fermi level.", "The resistivity times λ is 7.94 × 10⁻¹⁶ Ω m² in the ab plane and 6.79 along c, with a harmonic mean of 7.52."]}, "run_times": {"this_property": ["r²SCAN single point with band energies, 2 runs (9 atoms, 320 k-points): 15 s (bands at 159 k-points) and 19 s (bands at 78 k-points) on 4 vCPUs (AMD EPYC).", "r²SCAN single point with band energies, 9 runs (9 atoms, 320 k-points): from 9 s (bands at 320 k-points) to 26 s (bands at 997 k-points) on 16 vCPUs (AMD EPYC), summing to 2.2 min.", "BoltzTraP2, band interpolation and Boltzmann transport, 5 runs (9 atoms, 8 bands): from 13 s (78 irreducible k-points) to 50 s (2,418 irreducible k-points) on 4 vCPUs (Intel Xeon), summing to 1.8 min.", "Together these used 44 vCPU-minutes."]}}